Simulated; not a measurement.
{"material": "amorphous Si₀.₈Al₀.₂O₁.₃₈N₀.₃₅ on monolayer MoS₂", "family": "amorphous insulators on monolayer channels", "design": {"channel": "MoS2", "host": "Si", "guest": "Al", "share": 0.2, "nitrogen": 0.2}, "what": "one periodic stack of amorphous Si₀.₈Al₀.₂O₁.₃₈N₀.₃₅ and monolayer MoS₂, with two interfaces", "formula": "Al10Mo12H8N18O72S24Si40", "method": "A stack is periodic, with one perfect trigonal prismatic sheet of 12 formula units between the two faces of a film of the insulator. The film was melted and quenched alone by the learned potential PET-MAD, with every mass set to 25 u, and four hydrogens on each face, which extra anions balance (two H₂O in an oxide). Restraints kept it within 21 Å, the anions apart, and each hydrogen on an anion near its face. That potential, with D3's dispersion, laid the sheet on the film and set the stack's height. Then r²SCAN+rVV10 relaxed its atoms for up to about eight steps at Γ, and r²SCAN at one other k-point lined up the sheet and the film's middle by the potentials at their atoms. The insulator's edges are medians over 6 cells of the glass alone, which PET-MAD quenched and r²SCAN relaxed. They are from PBE0 with 1/ε∞ of exact exchange, in one snapshot of PET-MAD's zero-point and 300 K vibrations. The sheet is cut from the 2H crystal, as r²SCAN+rVV10 relaxes that. Its edges are the free sheet's in HSE06, each moved as spin–orbit coupling moves r²SCAN's. The code is our DFT code, but for the crystal, the spin–orbit shifts and the glass's ε∞, which are VASP's.", "check_against_measurements": {"summary": "This method failed its check, against 20 barriers for holes by photoemission on MoS₂ and WS₂ of one or more layers. A change of insulator was 1.31 eV off (root mean square), where 0.5 was allowed and predicting no change gives 1.28. The values were 1.0 eV off, and the worst, one each of TiO₂ and ZnO, 2.5 eV. Three changes of channel on silica were 0.95 eV off, against 0.57. Six conduction edges by internal photoemission were from 0.4 eV too low to 1.4 eV too high. These figures are from before hydrogen was tethered to the anions in the melt. The channel's gap, which the barrier for electrons subtracts, is unchecked, as are the density, the permittivity and the bonds.", "properties": {}}, "caveats": ["The barriers rest on the dipoles of the film's faces, which the potential and the assumed amount of hydrogen set, and the standard errors leave that out. The potential feels no long-range field, and nothing keeps a film unpolarised. So a stack's barriers are for the film's middle, between faces whose own can differ by 2 eV. An insulator that is grown on a sheet may meet it quite differently, and its screening of the sheet's gap isn't included.", "A stack has a gap if r²SCAN gives it over 0.3 eV at its one k-point. The others are averaged in, and the mean is unsound if they are the majority.", "By our own rule, a cell is partly crystallised if its cations' strongest Bragg peak is over half a perfect crystal's. Glassy ones have 0.15 to 0.4 of it, and some lie between.", "The hybrid's gaps of these glasses can miss those of real films by about 2 eV either way. Silica's is 9.9 eV against a measured 8.9 (Afanas'ev and Stesmans, 2000).", "The quick quench leaves defects in some films, such as molecules of water, or silicon with under four anions."], "against_photoemission": "This very pair wasn't compared. In the check's SiO₂ on monolayer MoS₂, the insulator's conduction edge over the channel's valence edge is 1.41 eV above one group's measured value. In the check's SiO₂ on multilayer MoS₂, the insulator's conduction edge over the channel's valence edge is 0.97 eV above one group's measured value. Nitrogen moves the valence edge, and this design may miss by another amount.", "this_stack": {"electron_barrier_ev": 2.194, "hole_barrier_ev": 3.199, "r2scan_gap_at_one_k_point_ev": 2.004}, "mean_of_all_stacks": {"electron_barrier_ev": 2.492, "hole_barrier_ev": 2.9, "percent_with_a_gap": 87.5}, "partly_crystallised": false, "strongest_bragg_peak_of_the_cations": 0.342, "closest_pair_across_without_hydrogen": {"atoms": "S–O", "angstrom": 3.0}, "hydrogens_on_no_anion": 0, "oxygens_with_two_or_more_hydrogens": 0, "silicons_with_under_four_anions": 2, "quench_ps": 13.8, "structure_from_learned_potential": {"lattice_angstrom": [[11.0, 0.0, 0.0], [-5.5, 9.526, 0.0], [0.0, 0.0, 26.199]], "sites_fractional": [["Mo", 0.1604, 0.6534, 0.0502], ["S", 0.8282, 0.3198, 0.9893], ["S", 0.8256, 0.3196, 0.1077], ["Mo", 0.3267, 0.9859, 0.0485], ["S", 0.995, 0.6525, 0.9895], ["S", 0.9922, 0.6535, 0.1082], ["Mo", 0.1603, 0.1519, 0.0481], ["S", 0.8263, 0.8184, 0.9887], ["S", 0.8275, 0.8193, 0.1078], ["Mo", 0.3289, 0.4869, 0.0498], ["S", 0.9934, 0.1526, 0.9892], ["S", 0.9935, 0.1503, 0.1075], ["Mo", 0.4938, 0.8189, 0.0495], ["S", 0.1618, 0.4869, 0.992], ["S", 0.16, 0.4844, 0.1093], ["Mo", 0.495, 0.3203, 0.0483], ["S", 0.1601, 0.9856, 0.9885], ["S", 0.1586, 0.9844, 0.107], ["Mo", 0.6612, 0.6533, 0.0483], ["S", 0.3276, 0.3213, 0.9892], ["S", 0.3275, 0.3183, 0.1078], ["Mo", 0.8266, 0.9844, 0.0483], ["S", 0.4936, 0.6533, 0.9901], ["S", 0.496, 0.6539, 0.1089], ["Mo", 0.6598, 0.1522, 0.0483], ["S", 0.3274, 0.8187, 0.9905], ["S", 0.3277, 0.8214, 0.1088], ["Mo", 0.8276, 0.4871, 0.0482], ["S", 0.4936, 0.153, 0.9888], ["S", 0.4934, 0.1528, 0.1076], ["Mo", 0.9928, 0.8184, 0.0479], ["S", 0.6614, 0.4874, 0.9887], ["S", 0.6621, 0.4875, 0.1074], ["Mo", 0.9931, 0.3181, 0.0494], ["S", 0.6591, 0.9842, 0.9892], ["S", 0.6609, 0.9871, 0.108], ["Al", 0.738, 0.4178, 0.5894], ["Si", 0.9204, 0.964, 0.7321], ["Si", 0.3174, 0.6629, 0.2837], ["O", 0.791, 0.2448, 0.3235], ["Si", 0.6517, 0.8397, 0.2753], ["Si", 0.7329, 0.7086, 0.3589], ["Si", 0.471, 0.9296, 0.6226], ["Si", 0.8976, 0.0906, 0.2492], ["O", 0.3375, 0.5926, 0.7191], ["O", 0.5645, 0.1131, 0.5134], ["O", 0.1231, 0.5967, 0.7266], ["N", 0.4463, 0.2295, 0.2866], ["Si", 0.7061, 0.113, 0.5001], ["Si", 0.6701, 0.9619, 0.7688], ["Si", 0.1716, 0.4896, 0.7472], ["O", 0.7119, 0.3799, 0.3824], ["O", 0.5536, 0.8192, 0.7392], ["O", 0.221, 0.1566, 0.8598], ["O", 0.1246, 0.9993, 0.4334], ["Si", 0.2914, 0.7037, 0.5536], ["O", 0.6103, 0.5481, 0.3573], ["Al", 0.1591, 0.3913, 0.23], ["O", 0.3108, 0.8382, 0.7802], ["N", 0.1918, 0.6414, 0.883], ["N", 0.8127, 0.3097, 0.7224], ["O", 0.4685, 0.8452, 0.3877], ["O", 0.0446, 0.7446, 0.4868], ["O", 0.684, 0.915, 0.8261], ["O", 0.2077, 0.5091, 0.8061], ["N", 0.0036, 0.8259, 0.5904], ["O", 0.288, 0.3535, 0.2444], ["Si", 0.5575, 0.7121, 0.5762], ["Al", 0.9716, 0.8344, 0.4442], ["N", 0.9803, 0.2551, 0.2206], ["N", 0.3961, 0.0192, 0.597], ["Si", 0.0014, 0.7048, 0.5503], ["O", 0.7821, 0.2909, 0.598], ["O", 0.0655, 0.3574, 0.4885], ["N", 0.1881, 0.7503, 0.3881], ["Si", 0.2375, 0.179, 0.5458], ["Si", 0.781, 0.1502, 0.6074], ["O", 0.4067, 0.9415, 0.8627], ["O", 0.2022, 0.3392, 0.6313], ["N", 0.7186, 0.9917, 0.2454], ["O", 0.5621, 0.3137, 0.5695], ["Si", 0.1623, 0.2883, 0.4894], ["Si", 0.7597, 0.8226, 0.8455], ["O", 0.3885, 0.1174, 0.8006], ["O", 0.4791, 0.5895, 0.7964], ["O", 0.7826, 0.0925, 0.5499], ["O", 0.9792, 0.0066, 0.2293], ["O", 0.874, 0.5501, 0.5519], ["Si", 0.2213, 0.1482, 0.4073], ["Si", 0.2948, 0.4489, 0.5877], ["O", 0.2007, 0.1083, 0.6025], ["O", 0.457, 0.5591, 0.6029], ["O", 0.658, 0.976, 0.4649], ["O", 0.0909, 0.3506, 0.8872], ["O", 0.7283, 0.4132, 0.278], ["O", 0.3633, 0.5163, 0.8835], ["Al", 0.2933, 0.7443, 0.7206], ["O", 0.2544, 0.1158, 0.2072], ["O", 0.8316, 0.7921, 0.4863], ["O", 0.8758, 0.7466, 0.3895], ["Si", 0.1029, 0.5849, 0.3629], ["O", 0.3346, 0.1246, 0.52], ["O", 0.9281, 0.0167, 0.6083], ["O", 0.2274, 0.5704, 0.236], ["O", 0.9186, 0.2059, 0.6489], ["O", 0.6384, 0.0314, 0.6373], ["O", 0.3958, 0.0248, 0.3588], ["N", 0.2918, 0.3537, 0.5351], ["N", 0.585, 0.3199, 0.7317], ["O", 0.7122, 0.7698, 0.601], ["O", 0.6277, 0.1783, 0.2214], ["N", 0.7529, 0.8014, 0.3079], ["O", 0.0423, 0.0504, 0.781], ["Si", 0.6236, 0.9004, 0.4102], ["Si", 0.904, 0.2266, 0.7113], ["O", 0.223, 0.5435, 0.5732], ["O", 0.0403, 0.5117, 0.4241], ["N", 0.5869, 0.0609, 0.7737], ["N", 0.0738, 0.3138, 0.7363], ["Si", 0.7773, 0.6983, 0.7253], ["O", 0.3217, 0.8091, 0.2993], ["Si", 0.8585, 0.1595, 0.3492], ["Si", 0.2146, 0.5039, 0.8679], ["Si", 0.5078, 0.5455, 0.8536], ["O", 0.814, 0.8144, 0.7746], ["Si", 0.6461, 0.2169, 0.7442], ["O", 0.6208, 0.5257, 0.4586], ["N", 0.8798, 0.8358, 0.6859], ["Al", 0.2122, 0.7847, 0.845], ["N", 0.6624, 0.6723, 0.8727], ["Al", 0.1541, 0.6935, 0.4538], ["O", 0.2105, 0.2769, 0.4318], ["O", 0.5166, 0.3409, 0.2057], ["Si", 0.9577, 0.343, 0.4441], ["O", 0.7582, 0.4913, 0.6498], ["O", 0.1166, 0.8636, 0.8421], ["Si", 0.1382, 0.2027, 0.7486], ["Si", 0.4274, 0.9974, 0.8019], ["O", 0.2202, 0.5595, 0.3333], ["O", 0.649, 0.7629, 0.4158], ["Si", 0.7461, 0.4357, 0.7065], ["Si", 0.3438, 0.8601, 0.3589], ["Si", 0.3782, 0.1554, 0.3414], ["Si", 0.5943, 0.2892, 0.2478], ["Si", 0.8777, 0.8561, 0.6185], ["O", 0.2932, 0.2806, 0.7701], ["O", 0.7354, 0.0132, 0.3716], ["Si", 0.3616, 0.2613, 0.2352], ["O", 0.416, 0.248, 0.398], ["Al", 0.0754, 0.9939, 0.8463], ["O", 0.952, 0.1322, 0.3096], ["O", 0.0774, 0.1017, 0.6968], ["Si", 0.7946, 0.3935, 0.3304], ["Si", 0.4768, 0.1523, 0.5527], ["Si", 0.4993, 0.6504, 0.7414], ["O", 0.2143, 0.1201, 0.346], ["O", 0.1729, 0.7525, 0.5713], ["O", 0.4845, 0.7188, 0.2757], ["O", 0.8049, 0.2617, 0.4699], ["N", 0.8247, 0.0541, 0.7358], ["O", 0.9608, 0.2574, 0.3952], ["O", 0.2855, 0.7084, 0.4925], ["O", 0.9083, 0.931, 0.8695], ["O", 0.9592, 0.5202, 0.3314], ["Al", 0.5884, 0.425, 0.4031], ["Si", 0.3523, 0.2374, 0.8224], ["Al", 0.2015, 0.9381, 0.5961], ["O", 0.0916, 0.1282, 0.5134], ["O", 0.8203, 0.583, 0.7402], ["N", 0.493, 0.381, 0.847], ["N", 0.4578, 0.7991, 0.5815], ["Si", 0.6701, 0.6861, 0.472], ["O", 0.6112, 0.6257, 0.7103], ["O", 0.3709, 0.8576, 0.6722], ["O", 0.5686, 0.6941, 0.5151], ["Al", 0.0742, 0.1617, 0.633], ["H", 0.9148, 0.2799, 0.202], ["H", 0.1537, 0.0762, 0.214], ["H", 0.6533, 0.1087, 0.2346], ["H", 0.9488, 0.9233, 0.25], ["H", 0.0041, 0.3442, 0.8976], ["H", 0.5856, 0.3939, 0.834], ["H", 0.1711, 0.6507, 0.92], ["H", 0.4685, 0.9109, 0.8768]]}, "structure_after_r2scan": {"lattice_angstrom": [[11.0, 0.0, 0.0], [-5.5, 9.526, 0.0], [0.0, 0.0, 26.199]], "sites_fractional": [["Mo", 0.1753, 0.6339, 0.0507], ["S", 0.8424, 0.2996, 0.9892], ["S", 0.8399, 0.2991, 0.1082], ["Mo", 0.3414, 0.967, 0.0488], ["S", 0.0093, 0.6337, 0.9903], ["S", 0.0066, 0.6336, 0.1091], ["Mo", 0.1749, 0.1332, 0.048], ["S", 0.8409, 0.7993, 0.9891], ["S", 0.8416, 0.8004, 0.1086], ["Mo", 0.3427, 0.467, 0.0498], ["S", 0.0078, 0.1334, 0.9888], ["S", 0.0087, 0.1314, 0.1081], ["Mo", 0.5086, 0.7999, 0.0498], ["S", 0.1759, 0.4678, 0.9914], ["S", 0.1745, 0.4639, 0.1104], ["Mo", 0.5087, 0.3005, 0.0483], ["S", 0.1745, 0.966, 0.9886], ["S", 0.1739, 0.9664, 0.1078], ["Mo", 0.6753, 0.6335, 0.0489], ["S", 0.3421, 0.3019, 0.9889], ["S", 0.3416, 0.2987, 0.1077], ["Mo", 0.8415, 0.9663, 0.0485], ["S", 0.5083, 0.6335, 0.9901], ["S", 0.5098, 0.6336, 0.1095], ["Mo", 0.674, 0.1327, 0.0486], ["S", 0.3421, 0.7994, 0.9905], ["S", 0.3427, 0.8021, 0.1096], ["Mo", 0.8416, 0.4666, 0.0487], ["S", 0.5077, 0.1331, 0.9888], ["S", 0.5077, 0.1338, 0.1081], ["Mo", 0.0078, 0.8002, 0.0488], ["S", 0.6755, 0.4676, 0.9888], ["S", 0.6758, 0.4666, 0.108], ["Mo", 0.0079, 0.2986, 0.0495], ["S", 0.6736, 0.9652, 0.9891], ["S", 0.6759, 0.9678, 0.1087], ["Al", 0.7372, 0.425, 0.5887], ["Si", 0.9133, 0.9688, 0.7324], ["Si", 0.3159, 0.6666, 0.2834], ["O", 0.7902, 0.2505, 0.3239], ["Si", 0.6509, 0.8438, 0.2755], ["Si", 0.7317, 0.7133, 0.359], ["Si", 0.4706, 0.9375, 0.6223], ["Si", 0.8988, 0.0958, 0.2487], ["O", 0.333, 0.5943, 0.7166], ["O", 0.5635, 0.1203, 0.5139], ["O", 0.1207, 0.6033, 0.7227], ["N", 0.4455, 0.2391, 0.2871], ["Si", 0.7042, 0.1193, 0.4997], ["Si", 0.6622, 0.9653, 0.7692], ["Si", 0.1666, 0.4958, 0.7451], ["O", 0.7119, 0.3874, 0.3823], ["O", 0.5426, 0.8194, 0.7417], ["O", 0.2111, 0.1533, 0.8617], ["O", 0.1238, 0.0059, 0.4338], ["Si", 0.2903, 0.7109, 0.5535], ["O", 0.6074, 0.5535, 0.3576], ["Al", 0.1596, 0.3975, 0.2248], ["O", 0.3026, 0.8418, 0.7793], ["N", 0.177, 0.6398, 0.8824], ["N", 0.8023, 0.3115, 0.7224], ["O", 0.4697, 0.8526, 0.3863], ["O", 0.0443, 0.7524, 0.4869], ["O", 0.6798, 0.922, 0.8265], ["O", 0.2094, 0.5271, 0.8033], ["N", 0.0028, 0.8341, 0.5905], ["O", 0.2878, 0.3592, 0.2403], ["Si", 0.5561, 0.7193, 0.5762], ["Al", 0.9703, 0.841, 0.4445], ["N", 0.9804, 0.2576, 0.2184], ["N", 0.3959, 0.0279, 0.5976], ["Si", 0.0013, 0.7133, 0.5503], ["O", 0.7809, 0.2977, 0.5971], ["O", 0.0631, 0.3627, 0.4886], ["N", 0.1879, 0.7565, 0.3877], ["Si", 0.2351, 0.1846, 0.5466], ["Si", 0.7807, 0.1573, 0.6068], ["O", 0.3933, 0.9401, 0.8624], ["O", 0.2003, 0.3472, 0.6322], ["N", 0.7195, 0.9962, 0.246], ["O", 0.5611, 0.3221, 0.5689], ["Si", 0.1606, 0.2944, 0.49], ["Si", 0.7513, 0.826, 0.8454], ["O", 0.3817, 0.1209, 0.801], ["O", 0.4727, 0.5803, 0.7934], ["O", 0.783, 0.1001, 0.5492], ["O", 0.9789, 0.0094, 0.2299], ["O", 0.8741, 0.5581, 0.5518], ["Si", 0.2218, 0.1553, 0.4077], ["Si", 0.2931, 0.4563, 0.5883], ["O", 0.1994, 0.1156, 0.6035], ["O", 0.4555, 0.5669, 0.6032], ["O", 0.654, 0.9812, 0.4649], ["O", 0.0757, 0.3486, 0.8764], ["O", 0.7279, 0.4193, 0.2779], ["O", 0.3525, 0.5194, 0.8807], ["Al", 0.2927, 0.7501, 0.7199], ["O", 0.2543, 0.1159, 0.2086], ["O", 0.8306, 0.7991, 0.4869], ["O", 0.8733, 0.7504, 0.3905], ["Si", 0.103, 0.5911, 0.3626], ["O", 0.3326, 0.131, 0.5206], ["O", 0.9272, 0.0253, 0.6096], ["O", 0.2262, 0.5753, 0.2355], ["O", 0.9163, 0.2143, 0.6493], ["O", 0.6386, 0.038, 0.6366], ["O", 0.3939, 0.0303, 0.3579], ["N", 0.2886, 0.3593, 0.5362], ["N", 0.573, 0.3202, 0.729], ["O", 0.711, 0.7773, 0.6009], ["O", 0.6253, 0.1816, 0.2229], ["N", 0.7531, 0.8073, 0.3084], ["O", 0.0319, 0.0538, 0.7822], ["Si", 0.6235, 0.9073, 0.4099], ["Si", 0.896, 0.2306, 0.7115], ["O", 0.2216, 0.5509, 0.5734], ["O", 0.0394, 0.5178, 0.4241], ["N", 0.5788, 0.0643, 0.7742], ["N", 0.0656, 0.3186, 0.7374], ["Si", 0.7714, 0.7034, 0.7247], ["O", 0.3199, 0.8131, 0.2986], ["Si", 0.8596, 0.166, 0.3488], ["Si", 0.2037, 0.5068, 0.8651], ["Si", 0.498, 0.5458, 0.8525], ["O", 0.8062, 0.8184, 0.7742], ["Si", 0.6343, 0.2183, 0.7433], ["O", 0.6204, 0.5326, 0.4588], ["N", 0.8773, 0.842, 0.6861], ["Al", 0.2016, 0.7846, 0.8445], ["N", 0.6516, 0.6745, 0.871], ["Al", 0.1532, 0.7006, 0.4535], ["O", 0.2097, 0.2832, 0.4325], ["O", 0.516, 0.3429, 0.2052], ["Si", 0.9569, 0.3492, 0.4436], ["O", 0.7544, 0.4971, 0.6493], ["O", 0.1067, 0.8639, 0.8394], ["Si", 0.1293, 0.2074, 0.7508], ["Si", 0.4183, 0.9993, 0.8022], ["O", 0.2206, 0.5653, 0.3338], ["O", 0.6481, 0.7694, 0.4162], ["Si", 0.7357, 0.4382, 0.7057], ["Si", 0.3433, 0.8658, 0.3579], ["Si", 0.376, 0.1613, 0.3412], ["Si", 0.5931, 0.2942, 0.2482], ["Si", 0.8766, 0.864, 0.6185], ["O", 0.283, 0.2831, 0.7733], ["O", 0.7388, 0.0201, 0.3724], ["Si", 0.3606, 0.2655, 0.2342], ["O", 0.4143, 0.2523, 0.3987], ["Al", 0.0652, 0.993, 0.8469], ["O", 0.953, 0.1398, 0.3091], ["O", 0.0727, 0.1088, 0.6983], ["Si", 0.7942, 0.3995, 0.3303], ["Si", 0.4755, 0.16, 0.5531], ["Si", 0.4928, 0.651, 0.7402], ["O", 0.2127, 0.127, 0.3465], ["O", 0.1726, 0.7608, 0.5714], ["O", 0.4836, 0.7233, 0.2762], ["O", 0.8033, 0.2669, 0.4689], ["N", 0.8159, 0.057, 0.7352], ["O", 0.9623, 0.2643, 0.395], ["O", 0.2834, 0.7139, 0.4924], ["O", 0.8992, 0.9312, 0.8701], ["O", 0.9591, 0.5262, 0.3313], ["Al", 0.5878, 0.4312, 0.4033], ["Si", 0.3427, 0.2372, 0.8247], ["Al", 0.2013, 0.9455, 0.5971], ["O", 0.0894, 0.1339, 0.5139], ["O", 0.8076, 0.5838, 0.7405], ["N", 0.4825, 0.3805, 0.8496], ["N", 0.4569, 0.8068, 0.5811], ["Si", 0.6692, 0.693, 0.4721], ["O", 0.6074, 0.6348, 0.7074], ["O", 0.3729, 0.8658, 0.6724], ["O", 0.5666, 0.6997, 0.5151], ["Al", 0.0742, 0.1695, 0.6343], ["H", 0.9122, 0.2804, 0.2006], ["H", 0.1532, 0.0765, 0.2145], ["H", 0.6531, 0.1135, 0.2358], ["H", 0.9466, 0.9261, 0.2509], ["H", 0.006, 0.3335, 0.9016], ["H", 0.5771, 0.3879, 0.844], ["H", 0.1392, 0.6382, 0.9179], ["H", 0.4564, 0.9199, 0.8816]]}, "definitions": "The barrier for holes is the channel's valence edge less the insulator's, and that for electrons is the insulator's conduction edge less the channel's. By our own rule, the glass's valence edge passes over one filled level for every 20 anions, which in oxides usually puts it 0.2 to 0.7 eV under the highest, and with nitrogen can put it further. Its conduction edge passes over up to as many empty levels that are spread over fewer than ten atoms.", "run_times": ["r²SCAN and HSE06 on the channel in our DFT code, 2 runs (3 to 12 atoms): 8 to 30 s each on 16 vCPUs (AMD EPYC, Intel Xeon).", "melt, quench and vibrations of the glass with PET-MAD, 6 runs (120 atoms): 2,501 to 3,074 s each on 4 vCPUs (AMD EPYC).", "r²SCAN relaxation of the glass in our DFT code, 6 runs (120 atoms): 108 to 483 s each on 16 vCPUs (AMD EPYC, Intel Xeon).", "levels of the glass in our DFT code, once with HSE06 and twice with dielectric-dependent PBE0, 6 runs (120 atoms): 172 to 740 s each on 16 vCPUs (AMD EPYC, Intel Xeon).", "melt and quench of the film with PET-MAD, 16 runs (148 atoms): 1,527 to 3,148 s each on 4 vCPUs (AMD EPYC, Intel Xeon).", "relaxation of the sheet on the film with PET-MAD and D3, 16 runs (184 atoms): 386 to 922 s each on 4 vCPUs (AMD EPYC, Intel Xeon).", "r²SCAN+rVV10 relaxation of the stack in our DFT code, 16 runs (184 atoms): 56 to 193 s each on 16 vCPUs (AMD EPYC, Intel Xeon)."]}